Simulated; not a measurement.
{"formula": "Ti3Pt2Zn", "space_group": "Pmma", "property": "plasma frequency and Fermi velocity", "method": {"name": "r²SCAN", "program": "The DFT code and BoltzTraP2 26.3.1", "known_error": "In our tests on 28 metals, its plasma frequencies missed the measured ones by 13% in the median and were mostly too high, most of all in the magnets Fe and FeSn, at 1.7 and 2.6 times the measured."}, "notes": ["BoltzTraP2 interpolated the bands from 1800 irreducible k-points. The sums over the Fermi surface are at 300 K, without spin–orbit coupling. The plasma frequency is Drude's, unscreened. All electrons are taken to have one mean free path λ, which isn't calculated. Correlations that make electrons heavier are left out.", "These are the figures of the magnetic order that is given, and can change much with that order.", "The remaining notes are on the crystal's structure and ground state.", "r²SCAN can give a metal moments that are too large, or that the real one lacks, and can choose the wrong order."], "structure": {"cell": {"a": 13.623, "b": 2.83, "c": 4.783}, "sites": [["Ti", "2e", 0.25, 0, 0.0246], ["Ti", "4i", 0.08, 0, 0.6688], ["Pt", "4j", 0.0882, 0.5, 0.167], ["Zn", "2f", 0.25, 0.5, 0.5196]], "relaxed_in": "r²SCAN", "starting_structure": "a calculated one, made by putting other elements into a structure from the Materials Project or the Crystallography Open Database and relaxing it with the learned potential PET-OMat"}, "values": {"plasma_frequency_eV": 2.74, "rms_fermi_velocity_1e5_m_per_s": 3.26, "resistivity_times_mean_free_path_1e-16_ohm_m2": 23.6, "lowest_plasma_frequency_eV": 2.12, "highest_plasma_frequency_eV": 3.52, "resistivity_times_mean_free_path_along_best_axis_1e-16_ohm_m2": 15.0, "resistivity_times_mean_free_path_along_worst_axis_1e-16_ohm_m2": 40.3}, "ground_state": {"method": "r²SCAN", "program": "dft", "energy_above_hull_meV_per_atom": 42, "magnetic_order": "antiferromagnetic"}, "notes_on_the_results": {"notes": ["The plasma frequency is 3.52 eV along b, 2.37 along a and 2.12 along c, with a root mean square of 2.74. On their own k-mesh, these sums have 0.41 states per eV and atom at the Fermi level.", "The resistivity times λ is 15.0 × 10⁻¹⁶ Ω m² along b, 28.0 along a and 40.3 along c, with a harmonic mean of 23.6."]}, "run_times": {"this_property": ["r²SCAN single point with band energies, 16 runs (24 atoms, 252 k-points, spin-polarised): from 54 s (bands at 50 k-points) to 2.8 min (bands at 320 k-points) on 16 vCPUs (AMD EPYC), summing to 32 min.", "BoltzTraP2, band interpolation and Boltzmann transport, 5 runs (24 atoms): from 4 s (28 bands, 50 irreducible k-points) to 28 s (30 bands, 1,800 irreducible k-points) on 4 vCPUs (AMD EPYC), summing to 51 s.", "Together these used 8.6 vCPU-hours."]}}